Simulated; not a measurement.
{"formula": "Pb2TiO4", "space_group": "Pnma", "property": "band gap under pressure", "method": {"name": "r²SCAN, from cells of slightly less and more volume with the shape and atoms relaxed, at 0 K", "program": "dft", "known_error": "In our tests of r²SCAN on nine mostly stiff crystals without moments, the gap's dE/d ln V was on average 1.0 eV from the measured one and its dE/dP 7 meV per GPa, though a soft crystal's error per GPa can be many times that."}, "notes": ["The slopes leave out spin–orbit coupling, which can change them.", "The remaining notes are on the crystal's structure and ground state.", "The gap in r²SCAN is typically 20 to 30% too narrow, by our tests.", "With spin–orbit coupling a gap in r²SCAN is usually too narrow, so it needn't be nearer the real one than the gap without."], "caution": "Some of these results are doubtful; see the notes after them.", "structure": {"cell": {"a": 11.866, "b": 7.437, "c": 5.643}, "sites": [["Pb", "4a", 0, 0, 0], ["Pb", "4c", 0.2194, 0.25, 0.4924], ["Ti", "4c", 0.4015, 0.25, 0.9314], ["O", "4c", 0.0416, 0.25, 0.708], ["O", "4c", 0.4111, 0.25, 0.2548], ["O", "8d", 0.1672, 0.5589, 0.2909]], "relaxed_in": "r²SCAN", "starting_structure": "a calculated one from the Alexandria database"}, "values": {"gap_slope_with_pressure_meV_per_GPa": -19.0, "gap_slope_with_log_volume_eV": 1.28, "least_direct_gap_slope_with_log_volume_eV": 2.45, "hydrostatic_bulk_modulus_GPa": 67.5}, "ground_state": {"method": "r²SCAN", "program": "dft", "energy_above_hull_meV_per_atom": 104, "band_gap_eV": 2.85, "band_gap_with_spin_orbit_eV": 2.62, "magnetic_order": "none"}, "notes_on_the_results": {"notes": ["With 2% less and more volume (steps of 0.02 in ln V), and the shape and atoms relaxed, the pressure changes by +1.39 and −1.31 GPa, which is a bulk modulus of 67.5 GPa. Each 1% of volume changes a by 0.65%, b by 0.21% and c by 0.14%.", "The r²SCAN gap changes by −27 meV when squeezed and by +25 meV when stretched, so dE/d ln V is 1.28 eV and dE/dP is −19.0 meV per GPa.", "The least direct gap changes by −47 meV when squeezed and by +51 meV when stretched, so its dE/d ln V is 2.45 eV and its dE/dP is −36.3 meV per GPa.", "A small strain leads to a lower energy, so the structure may be unstable, and these results are for it with its symmetry kept.", "The remaining notes are on the crystal's structure and ground state.", "Another structure of this formula, one built by analogy in space group P4_2/mbc, lies 84 meV per atom below the crystal."]}, "run_times": {"this_property": ["r²SCAN relaxation in a fixed cell, 8 runs (28 atoms, 80 k-points): from 24 s (4 steps) to 54 s (6 steps) on 16 vCPUs (AMD EPYC), summing to 4.8 min.", "r²SCAN single point with band energies, 3 runs (28 atoms): from 13 s (24 k-points, bands at 31 k-points) to 17 s (16 k-points, bands at 36 k-points) on 16 vCPUs (AMD EPYC), summing to 43 s.", "Together these used 87 vCPU-minutes."]}}